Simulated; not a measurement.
{"formula": "LiBa2Pd4Bi3", "space_group": "P-4m2", "property": "relaxed structure and formation energy", "method": {"name": "r²SCAN+rVV10", "program": "dft"}, "notes": ["A learned potential took the relaxation's first steps, and DFT finished it. No distortion of lower symmetry was looked for, except any that an order of spins or orbitals brings, so the crystal may be unstable against one.", "The values with spin–orbit coupling rest on a further run, with no atom moved. All the others leave it out. In our tests on four compounds of Pb, formation energies lay 0.12 eV per atom below measured enthalpies on average without the coupling, and 0.03 below with it.", "The hull is built from a list of measured and predicted phases of these elements, in the same method. Most of those were relaxed by a learned potential and then loosely by DFT, which in a few left the potential's cell as it was.", "In our tests the cohesive energies of 22 transition metals missed by 0.4 eV per atom on average, and a compound carries its elements' errors in proportion.", "Without spin–orbit coupling, which lowers free atoms of Tl, Pb, Bi and Po, the cohesive energy is too high.", "The states at the Fermi level are averaged over about 0.1 eV.", "A label such as Pd1 counts that element's sites, in the structure's order.", "Our list of phases has no other structure of this formula, so none was compared."], "structure": {"cell": {"a": 4.766, "c": 10.943}, "sites": [["Li", "1a", 0, 0, 0], ["Ba", "2g", 0, 0.5, 0.2524], ["Pd", "1c", 0.5, 0.5, 0.5], ["Pd", "1d", 0, 0, 0.5], ["Pd", "2g", 0, 0.5, 0.8777], ["Bi", "1b", 0.5, 0.5, 0], ["Bi", "2g", 0, 0.5, 0.6273]], "relaxed_in": "r²SCAN+rVV10", "before_relaxation": {"source": "a calculated one from the Alexandria database", "space_group": "P-4m2", "cell": {"a": 4.839, "c": 11.035}, "sites": [["Li", "1a", 0, 0, 0], ["Ba", "2g", 0, 0.5, 0.2533], ["Pd", "1c", 0.5, 0.5, 0.5], ["Pd", "1d", 0, 0, 0.5], ["Pd", "2g", 0, 0.5, 0.8793], ["Bi", "1b", 0.5, 0.5, 0], ["Bi", "2g", 0, 0.5, 0.6277]]}}, "values": {"formation_energy_eV_per_atom": -0.689, "energy_above_hull_meV_per_atom": 11, "cohesive_energy_eV_per_atom": 3.84, "band_gap_eV": 0.0, "states_at_fermi_level_per_eV_per_atom": 0.44, "unenhanced_sommerfeld_coefficient_mJ_per_K2_per_mol_of_atoms": 1.04, "density_g_per_cm3": 8.91, "volume_Å3_per_atom": 24.86, "magnetic_order": "none", "formation_energy_with_spin_orbit_eV_per_atom": -0.657, "band_gap_with_spin_orbit_eV": 0.0, "states_at_fermi_level_with_spin_orbit_per_eV_per_atom": 0.44, "dimensions_of_bonding": 3, "is_polar": false, "nearest_neighbours_Å": {"Li–Pd": 2.73, "Pd–Bi": 2.73, "Ba–Pd": 3.61}, "neighbours": {"Li": "4 Pd at 2.73 Å, 4 Bi at 3.37 Å and 4 Ba at 3.65 Å", "Ba": "8 Pd (4 at 3.61 and 4 at 3.66 Å), 6 Bi (4 at 3.62 and 2 at 3.65 Å) and 2 Li at 3.65 Å [1 more Bi at 4.10 Å]", "Pd1 and Pd2": "4 Bi at 2.76 Å, 4 Pd at 3.37 Å and 4 Ba at 3.61 Å", "Pd3": "2 Li at 2.73 Å, 3 Bi (2 at 2.73 and 1 at 2.74 Å) and 4 Ba at 3.66 Å", "Bi1": "4 Pd at 2.73 Å, 4 Li at 3.37 Å and 4 Ba at 3.65 Å", "Bi2": "5 Pd (1 at 2.74 and 4 at 2.76 Å) and 4 Ba at 3.62 Å [1 more Ba at 4.10 Å]"}, "lowest_mixture_of_other_formulas": [{"formula": "BaPd2Bi2", "space_group": "P2_1/m", "share_of_atoms": 0.556, "formation_energy_eV_per_atom": -0.706, "structure_is_from": "the Materials Project"}, {"formula": "Li2Pd5Bi", "space_group": "Pbam", "share_of_atoms": 0.178, "formation_energy_eV_per_atom": -0.389, "structure_is_by_analogy": true}, {"formula": "LiBaBi", "space_group": "P6_3/mmc", "share_of_atoms": 0.167, "formation_energy_eV_per_atom": -1.034, "structure_is_by_analogy": true}, {"formula": "BaPd2", "space_group": "Fd-3m", "share_of_atoms": 0.1, "formation_energy_eV_per_atom": -0.657, "structure_is_from": "the Materials Project"}], "energy_above_that_mixture_meV_per_atom": 11}, "notes_on_the_results": {"notes": ["The formation energy is relative to bcc Li, bcc Ba, fcc Pd (ferromagnetic in r²SCAN+rVV10, unlike the real metal; the moments lower that metal by about 10 meV per Pd atom) and rhombohedral Bi.", "No lower state came from starting with parallel or opposed spins."], "on_the_method": {"known_error": "On compounds with a large volume per atom in our tests, it missed measured formation enthalpies by 0.06 eV per atom and volumes by 1.7% on average. Its competing phases and elements may have used any of our builds. Put on one zero, their energies agreed within 0.13 meV per atom in nine of ten, but about one magnetic run in fifty ended in another state."}}, "run_times": {"relaxation_and_ground_state": ["The learned potential PET-MAD, first guess at the structure, which DFT may not use (10 atoms): 12 s on 4 vCPUs (AMD EPYC).", "r²SCAN+rVV10 single point, 7 runs (10 atoms): from 32 s (128 k-points, light settings) to 71 s (384 k-points) on 4 vCPUs (Intel Xeon), summing to 5.2 min.", "r²SCAN+rVV10 single point, 2 runs (20 atoms, 64 k-points, spin-polarised, light settings): 20 to 28 s each on 16 vCPUs (Intel Xeon).", "r²SCAN+rVV10 relaxation (10 atoms, 144 k-points, 5 steps): 10 s on 16 vCPUs (Intel Xeon).", "r²SCAN+rVV10 single point with band energies (10 atoms, 192 k-points, bands at 101 k-points): 28 s on 16 vCPUs (Intel Xeon).", "r²SCAN+rVV10 single point with density of states (10 atoms, 72 k-points, 576-point k-mesh for the density of states): 14 s on 16 vCPUs (Intel Xeon).", "r²SCAN+rVV10+SOC single point with density of states (10 atoms, 72 k-points, 576-point k-mesh for the density of states): 42 s on 16 vCPUs (Intel Xeon).", "Together these used 59 vCPU-minutes."]}}